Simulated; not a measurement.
{"formula": "Ba2Ca2BiAsO", "space_group": "I4mm", "property": "refractive index and optical absorption", "method": {"name": "r²SCAN+rVV10 by independent particles, moved to HSE06's gap, without excitons, local fields, phonons or spin–orbit coupling", "program": "dft", "known_error": "In our test on PbTe, whose gap spin–orbit coupling nearly closes, this method falsely made it a solar cell of 28% efficiency."}, "notes": ["If p, d or f levels of Bi form a band edge, spin–orbit coupling mixes them, which can shrink the spread between polarisations.", "The onsets share the error of HSE06's gap. In our tests on 56 compounds of Tl, Pb or Bi, HSE06 without spin–orbit coupling missed the measured gap by 0.5 eV on average, and was usually too wide.", "Coordinates of k are in the reciprocal axes of the conventional cell.", "The remaining notes are on the crystal's structure and ground state.", "The ground state's two gaps alone don't show whether spin–orbit coupling has inverted the bands.", "Without spin–orbit coupling, the gap in r²SCAN+rVV10 of a compound of Pb, Bi or Po can be far wider than the real one, as it is in PbTe and Bi₂Te₃.", "With spin–orbit coupling a gap in r²SCAN+rVV10 is usually too narrow, unless the bands are inverted, so it needn't be nearer the real one than the gap without."], "caution": "Some of these results are doubtful; see the notes after them.", "structure": {"cell": {"a": 4.805, "c": 17.483}, "sites": [["Ba", "2a", 0, 0, 0], ["Ba", "2a", 0, 0, 0.3368], ["Ca", "4b", 0, 0.5, 0.1577], ["Bi", "2a", 0, 0, 0.7905], ["As", "2a", 0, 0, 0.5391], ["O", "2a", 0, 0, 0.1545]], "relaxed_in": "r²SCAN+rVV10", "starting_structure": "a calculated one from the Open Quantum Materials Database"}, "values": {"refractive_index_at_long_wavelengths": 2.86, "electronic_permittivity": 8.19, "refractive_index_at_589_nm": 3.13, "refractive_index_at_589_nm_by_polarisation": {"across c": 3.11, "along c": 3.18}, "birefringence_at_long_wavelengths": 0.223, "birefringence_at_589_nm": 0.067, "abbe_number": null, "onset_of_direct_absorption_at_1_per_μm_eV": 0.91, "onset_above_band_gap_eV": 0.02, "onset_of_direct_absorption_at_10_per_μm_eV": 2.54, "direct_absorption_at_589_nm_per_μm": 6.9, "efficiency_of_an_ideal_solar_cell_0.5_μm_thick_by_direct_absorption_percent": 28.4}, "ground_state": {"method": "r²SCAN+rVV10", "program": "dft", "energy_above_hull_meV_per_atom": 13, "magnetic_order": "none"}, "notes_on_the_results": {"notes": ["Spin–orbit coupling takes much of HSE06's gap, so this spectrum, which lacks it, may be far from the real one.", "Every transition is moved up by 0.25 eV, which makes the least direct gap 0.90 eV, as in HSE06. That is also its band gap.", "The transition across r²SCAN+rVV10's least direct gap, at the zone-boundary point k = (0, 0, 1), is allowed: its Kane energy 2|p|²/m is 2.65 eV, as a mean over polarisations (4.0 across c and 0.00 along c). That is summed over the 2 transitions within about 0.03 eV of the lowest.", "Some polarisation reaches 1 per μm at 0.90 eV, and at 1.73 eV all of them do, a spread of 0.83 eV. By axis, it is first reached at 0.90 eV across c and 1.73 eV along c.", "Up to 8 eV, the mean ε₂, smoothed, has peaks of 1.7 at 1.2 eV, 9.4 at 3.1 eV, 7.9 at 4.0 eV and 9.2 at 5.1 eV.", "Light of 589 nm lies above the direct gap, so the index there is the real part of a complex one, which we haven't tested and which can change fast with the wavelength. The mean index rises by 0.7702 from 656 to 486 nm, for an Abbe number of 2.8, which doesn't count, since the crystal absorbs at or near those wavelengths.", "Sunlight (AM1.5G) offers 52.1 mA/cm² above the band gap of 0.90 eV, of which a film 500 nm thick on a mirror, with no reflection at its front, absorbs 50.6. With only the radiative loss of a perfect absorber with that gap, a film's efficiency would be 28.4%.", "Spin–orbit coupling, which is left out, narrows the least direct gap by 0.51 eV, and may move the onsets by as much. The absorption at 589 nm could then be much stronger. A solar cell's efficiency could be far from this one.", "Spin–orbit coupling may invert these bands, which would make this spectrum's edge false."]}, "run_times": {"this_property": ["HSE06 single point (7 atoms, 72 k-points): 16 s on 16 vCPUs (AMD EPYC).", "r²SCAN+rVV10 single point with independent-particle optics, 2 runs (7 atoms, 243 k-points): 33 s (1 k-point for the optics, 32 empty bands) and 2.5 min (57 empty bands) on 4 vCPUs (AMD EPYC).", "Together these used 16 vCPU-minutes."]}}